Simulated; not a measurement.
{"formula": "Ba3(BO3)P", "space_group": "P6_3/mmc", "property": "large polarons", "method": {"name": "r²SCAN, by Fröhlich's model and Feynman's solution of it, from the band masses, the Born charges and the vibrations at Γ", "program": "dft", "known_error": "In our tests on six simple semiconductors and halides, the electrons' coupling lay within 20% of the value that follows from measurements in five (listed by Devreese, arXiv:cond-mat/0004497) and was half of it in CuCl (whose measured phonon we took from memory), and holes, edges of d or f bands and compounds of Pb, Bi or Po weren't tested."}, "notes": ["Masses are in electron masses, at the polar phonons' energy from each band edge, and α is the Fröhlich coupling. The model leaves out short-range forces, which can trap a carrier whatever its α.", "The remaining notes are on the crystal's structure and ground state.", "The gap in r²SCAN is typically 20 to 30% too narrow, by our tests."], "values": {"electron_frohlich_coupling": 2.83, "electron_polaron_binding_meV": 110, "electron_polaron_mass_m_e": 1.9, "hole_frohlich_coupling": 3.37, "hole_polaron_binding_meV": 134, "hole_polaron_mass_m_e": null, "mean_longitudinal_polar_phonon_meV": 37}, "structure": {"cell": {"a": 5.515, "c": 13.621}, "sites": [["Ba", "2b", 0, 0, 0.25], ["Ba", "4f", "1/3", "2/3", 0.599], ["B", "2c", "1/3", "2/3", 0.25], ["P", "2a", 0, 0, 0], ["O", "6h", 0.4786, 0.9572, 0.25]], "relaxed_in": "r²SCAN", "starting_structure": "a measured one from the Crystallography Open Database"}, "ground_state": {"method": "r²SCAN", "program": "dft", "energy_above_hull_meV_per_atom": 0, "magnetic_order": "none"}, "notes_on_the_results": {"notes": ["ε∞ is 4.70 and ε₀ is 14.8, and 1/ε∞ − 1/ε₀, as a mean over directions, is 0.145. The longitudinal polar modes that screen most lie between 24 and 35 meV.", "Electrons, at Γ: the conductivity mass is 0.96, and α uses ⟨√m⟩² = 0.99, over 2 bands. Summed over the polar modes, α is 2.83, and with a mean phonon of 37 meV the length √(ħ/2mω) is 10.2 Å. The polaron is bound by 110 meV, and its mass is 1.9. With the band's anisotropy, the coupling is taken to add to the polaron's mass as α = 3.19 would in a round band. The bands' mixing, which is left out, would make the polaron heavier. By direction and band, the masses run from about 0.54 to 2.1 or more, so one mass stands for them only roughly.", "Holes, at K: the conductivity mass is 0.80, and α uses ⟨√m⟩² = 1.4. Summed over the polar modes, α is 3.37, and with a mean phonon of 38 meV the length √(ħ/2mω) is 8.4 Å. The polaron is bound by 134 meV, and its mass is 4.7. With the band's anisotropy, the coupling is taken to add to the polaron's mass as α = 5.76 would in a round band. By direction and band, the masses run from about 0.28 to 5.8 or more, so one mass stands for them only roughly. The polaron's mass counts as no value, since at so strong a coupling it rises steeply with any error in α, and the carrier may trap itself."]}, "run_times": {"this_property": ["r²SCAN DFPT Γ-point phonons, permittivity and Born charges with their ground state (16 atoms, 50 k-points, 256-point k-mesh for the field's response in a reduced basis): 2.7 min on 16 vCPUs (AMD EPYC).", "r²SCAN single point with band energies, 2 runs (16 atoms, 32 k-points): 5 s (bands at 57 k-points) and 10 s (bands at 42 k-points) on 16 vCPUs (AMD EPYC).", "r²SCAN single point with band energies (16 atoms, 32 k-points, bands at 1 k-point): 8 s on 4 vCPUs (Intel Xeon 6975P-C).", "Together these used 48 vCPU-minutes."]}}